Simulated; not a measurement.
{"formula": "Mg6RhCu5", "space_group": "Cmmm", "property": "plasma frequency and Fermi velocity", "method": {"name": "r²SCAN", "program": "The DFT code and BoltzTraP2 26.3.1", "known_error": "In our tests on 28 metals, its plasma frequencies missed the measured ones by 13% in the median and were mostly too high, most of all in the magnets Fe and FeSn, at 1.7 and 2.6 times the measured."}, "notes": ["BoltzTraP2 interpolated the bands from 3531 irreducible k-points. The sums over the Fermi surface are at 300 K, without spin–orbit coupling. The plasma frequency is Drude's, unscreened. All electrons are taken to have one mean free path λ, which isn't calculated. Correlations that make electrons heavier are left out."], "values": {"plasma_frequency_eV": 6.76, "rms_fermi_velocity_1e5_m_per_s": 8.7, "resistivity_times_mean_free_path_1e-16_ohm_m2": 9.7, "lowest_plasma_frequency_eV": 6.59, "highest_plasma_frequency_eV": 6.96, "resistivity_times_mean_free_path_along_best_axis_1e-16_ohm_m2": 9.24, "resistivity_times_mean_free_path_along_worst_axis_1e-16_ohm_m2": 10.1}, "structure": {"cell": {"a": 4.419, "b": 13.287, "c": 6.17}, "sites": [["Mg", "4k", 0, 0, 0.2486], ["Mg", "8n", 0, 0.3349, 0.2478], ["Rh", "2b", 0.5, 0, 0], ["Cu", "2c", 0.5, 0, 0.5], ["Cu", "4i", 0, 0.1647, 0], ["Cu", "4j", 0, 0.1693, 0.5]], "relaxed_in": "r²SCAN", "starting_structure": "a calculated one from the Alexandria database"}, "ground_state": {"method": "r²SCAN", "program": "dft", "energy_above_hull_meV_per_atom": 63, "magnetic_order": "none"}, "notes_on_the_results": {"notes": ["The plasma frequency is 6.96 eV along a, 6.72 along b and 6.59 along c, with a root mean square of 6.76. On their own k-mesh, these sums have 0.35 states per eV and atom at the Fermi level.", "The resistivity times λ is 9.24 × 10⁻¹⁶ Ω m² along a, 9.77 along c and 10.1 along b, with a harmonic mean of 9.70."]}, "run_times": {"this_property": ["r²SCAN single point with band energies, 13 runs (12 atoms, 270 k-points): from 10 s (bands at 88 k-points) to 60 s (bands at 883 k-points) on 16 vCPUs, summing to 4.4 min.", "BoltzTraP2, band interpolation and Boltzmann transport, 4 runs (12 atoms, 7 bands): from 11 s (88 irreducible k-points) to 17 s (1,296 irreducible k-points) on 4 vCPUs (AMD EPYC), summing to 53 s.", "BoltzTraP2, band interpolation and Boltzmann transport (12 atoms, 7 bands, 3,531 irreducible k-points): 85 s on 32 vCPUs (AMD EPYC).", "Together these used 2.0 vCPU-hours."]}}